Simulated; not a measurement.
{"formula": "CsK2Mn3(P2O7)2Cl", "space_group": "P2/c", "property": "Bader charges", "method": {"name": "r²SCAN+U (U = 1.7 eV on Mn), with Bader's analysis of the density", "program": "our DFT code", "known_error": "In our tests on over 100 crystals, our DFT code's and VASP's mean charges of an element differed by 0.01 e in the median, and by about 0.3 e at most, in perchlorates, where our DFT code's match a calculation with all the electrons."}, "notes": ["Sites are numbered by element in the order of the structure's list, and are given only where an element's atoms differ by 0.05 e or more.", "A Bader charge is not an oxidation state: in a salt it's usually smaller, and in an alloy it also counts how the atoms share the space.", "Our own script averages the atoms' charges, and gives any maximum of the density on a bond between two like atoms of a non-metal or metalloid to those atoms.", "The remaining notes are on the crystal's structure and ground state.", "In our tests on oxides of divalent Mn or Ni, the gap in r²SCAN with a U was mostly too narrow, by up to 1.8 eV.", "r²SCAN+U can choose the wrong magnetic order, or give one to a crystal that really has none."], "structure": {"cell": {"a": 7.619, "b": 5.386, "c": 18.998, "beta": 100.96}, "sites": [["Cs", "2e", 0, 0.2037, 0.25], ["K", "4g", 0.4152, 0.223, 0.0849], ["Mn", "2f", 0.5, 0.7171, 0.25], ["Mn", "4g", 0.1085, 0.2127, 0.4603], ["P", "4g", 0.0947, 0.3104, 0.6267], ["P", "4g", 0.2905, 0.2822, 0.9014], ["O", "4g", 0.0907, 0.118, 0.5661], ["O", "4g", 0.0958, 0.2806, 0.8474], ["O", "4g", 0.0984, 0.426, 0.0979], ["O", "4g", 0.2291, 0.2568, 0.6932], ["O", "4g", 0.29, 0.4977, 0.4515], ["O", "4g", 0.3003, 0.0368, 0.9419], ["O", "4g", 0.427, 0.3017, 0.854], ["Cl", "2f", 0.5, 0.2193, 0.25]], "relaxed_in": "r²SCAN+U (U = 1.7 eV on Mn)", "starting_structure": "a measured one from the Crystallography Open Database"}, "values": {"mean_charges_e": {"Cs": 0.9, "K": 0.88, "Mn": 1.59, "P": 3.86, "O": -1.58, "Cl": -0.81}, "charges_of_unlike_sites_e": {"O1": -1.57, "O2": -1.62, "O3": -1.57, "O4": -1.56, "O5": -1.57, "O6": -1.57, "O7": -1.57}, "mean_basin_volumes_Å3": {"Cs": 36.4, "K": 19.2, "Mn": 11.4, "P": 2.9, "O": 16.4, "Cl": 32.6}}, "ground_state": {"method": "r²SCAN+U", "program": "our DFT code", "energy_above_hull_meV_per_atom": 0, "magnetic_order": "antiferromagnetic"}, "run_times": {"this_property": ["Our DFT code, r²SCAN+U single point with Bader charges (100 atoms, 30 k-points, spin-polarised): 5.8 min on 16 vCPUs (AMD EPYC)."]}}